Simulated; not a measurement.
{"material": "amorphous SiO₂/largely crystalline HfO₂ with an oxide layer of 75% W and 25% Y", "family": "dipole layers between amorphous silica and largely crystalline hafnia", "design": {"dopant": "Y", "codopant": "W", "share": 75}, "added_cations_1e14_per_cm2": {"W": 5.44, "Y": 1.81}, "method": "Learned potentials made this structure. NEP89 quenched the two films, and PET-MAD relaxed them, and then, with every mass set to 25 u, melted the middle of the stack at 5000 K, held it at 3200 K for 4.5 ps, cooled it to 1400 K in 9 ps and then to 100 K, and relaxed it. r²SCAN at 500 eV (PAW, Γ point, dipole correction) then relaxed it for up to 12 steps, towards 0.12 eV/Å. Atoms tagged 0 stayed where the potentials put them, and those tagged 2 moved as one body. The undoped stacks' and crystalline oxides' values were calculated beforehand in the DFT code, with the same PAW files. A threshold shift is the vacuum step of a blank, which is the same stack with a layer of HfO₂, less this stack's.", "check_against_measurements": "This method missed its check: for six elements, differences between mean shifts were 0.32 V off, where 0.25 was allowed and predicting no change gives 0.44. That supports a large change's direction, and not its size. The other quantities are unchecked. No measured shift was compared for W. Measured with Y alone, in other stacks: −0.14 V for 0.1 nm of its oxide, and −0.22 V for 0.7 nm (Zheng et al., IEEE Transactions on Electron Devices, 2022).", "limits": "There is no silicon channel, gate metal or fixed charge, and the layer was put at the interface by hand. The potentials have no explicit long-range electrostatics. PET-MAD's energies favour large dipoles more than r²SCAN's do, so it probably exaggerates differences between layers. The slab's free faces can set its gap. The melt's height is fixed by an assumed volume for each oxide, which the added thickness mostly repeats.", "note": "This is one small glass. Its step scatters from glass to glass by 0.6 to 1.2 V, depending on the layer, so only the mean of many is a prediction. A state's shares are as the DFT code divides it among the atoms, and another division would give other shares.", "zero_of_the_shifts": "The blank only adds HfO₂ to HfO₂, which should shift nothing, yet its vacuum step lies 0.26 ± 0.05 V from that of the stack with no layer, for an unknown cause. So the zero of these shifts is unsure by about that much, and those from the blank were mostly more negative than the measured ones. This layer's mean shift is negative from the blank and positive from the stack with no layer, so the calculation doesn't show which way it moves a threshold.", "threshold_shift_of_all_cells_V": {"mean": -0.235, "standard_error": 0.076, "cells": 127, "mean_from_the_stack_with_no_layer": 0.027}, "r2SCAN": {"vacuum_step_hafnia_less_silica_eV": -0.225, "slab_gap_eV": 2.453, "highest_filled_state_shares": {"O": 0.95, "Si": 0.0, "Hf": 0.05, "W": 0.0, "Y": 0.0}, "lowest_empty_state_shares": {"O": 0.39, "Si": 0.0, "Hf": 0.03, "W": 0.58, "Y": 0.01}, "threshold_shift_V": -1.198, "largest_force_left_eV_per_angstrom": 0.119, "dopants": {"W": {"effective_coordination_number": 4.5, "oxygen_bond_angstrom": 1.831, "share_of_its_oxygens_on_Si": 0.15, "share_of_its_oxygens_on_Hf": 0.56}, "Y": {"effective_coordination_number": 5.67, "oxygen_bond_angstrom": 2.294, "share_of_its_oxygens_on_Si": 0.0, "share_of_its_oxygens_on_Hf": 0.67}}, "Si_O_Si_bridges": 45, "oxygens_on_one_Si": 5, "O_O_bonds": 0}, "structure_from_the_learned_potentials": {"cell_angstrom": [10.5, 10.5, 31.0], "elements": "O O Si O O O O O O Si Si O Si Si Si O O O Si O O O Si O O O Si Si O O Si O O O Si O Si O O Si O O O O O Si O Si O Si Si O O Si Si Si O O O O O Si O O O O Si Si O O O O Hf Hf O Hf O O Hf O Hf O O Hf Hf O Hf O Hf O O O O O O Hf O O O O O Hf O Hf O O Hf Hf O O Hf O O O O O O O O O Hf O O O O Hf O O Hf Hf Hf O O Hf O Hf Hf O O O O O Hf O O W W O O O O Y W O O O O O O O O W W O O O O Y O O W O O", "tags": "10000100011111010100010000011110100100011101110110011100100100010010101011121212111122212122221111112211112121212221212212112212111122222222112211111111111111111111111111111", "positions_angstrom": [[5.208, 4.434, 10.352], [2.27, 1.735, 8.617], [4.449, 5.534, 6.42], [8.019, 7.15, 5.427], [8.524, 3.012, 6.651], [10.109, 5.212, 10.67], [5.318, 6.712, 5.679], [0.569, 9.319, 8.867], [6.514, 10.289, 7.917], [3.276, 0.865, 9.538], [2.19, 7.72, 11.977], [5.678, 8.502, 9.768], [1.017, 2.389, 12.362], [2.466, 0.047, 13.217], [6.81, 8.898, 8.735], [7.769, 2.57, 13.879], [5.598, 1.404, 6.054], [8.319, 9.056, 9.369], [6.651, 0.181, 6.319], [6.735, 7.722, 7.625], [9.37, 0.597, 8.071], [6.408, 10.46, 14.251], [8.494, 4.187, 7.764], [1.124, 5.967, 8.542], [9.398, 8.479, 7.118], [2.342, 7.92, 7.396], [1.857, 1.486, 7.029], [9.679, 3.645, 10.41], [4.239, 1.254, 10.634], [2.039, 6.382, 12.876], [7.272, 2.792, 12.345], [7.057, 4.287, 8.464], [4.139, 4.935, 12.638], [2.818, 5.676, 6.325], [5.484, 4.293, 8.809], [1.902, 3.639, 12.892], [4.62, 2.615, 6.552], [8.17, 0.663, 5.882], [8.886, 5.684, 7.348], [5.263, 8.072, 11.25], [2.081, 6.644, 15.362], [5.944, 6.662, 11.668], [1.88, 10.378, 6.797], [3.671, 7.863, 11.332], [0.375, 2.704, 10.924], [0.994, 5.926, 10.144], [4.791, 5.529, 8.015], [2.577, 4.966, 12.298], [5.826, 9.282, 12.141], [1.972, 9.331, 8.031], [1.638, 6.504, 7.076], [8.369, 3.033, 11.169], [4.054, 0.298, 13.307], [5.476, 5.118, 11.784], [9.27, 1.555, 6.747], [6.573, 7.714, 6.005], [1.134, 7.437, 10.759], [0.367, 1.914, 6.47], [4.869, 4.063, 5.82], [6.35, 1.472, 12.124], [4.868, 2.918, 8.153], [9.285, 6.987, 6.466], [3.149, 9.836, 9.023], [6.601, 4.248, 12.494], [9.59, 3.572, 8.792], [6.321, 9.27, 5.532], [5.589, 0.216, 12.827], [9.541, 9.507, 8.374], [1.974, 9.051, 12.849], [3.066, 2.214, 6.232], [2.249, 5.036, 10.696], [0.346, 6.641, 6.074], [4.936, 4.874, 21.412], [8.822, 1.42, 17.692], [7.808, 1.681, 19.555], [3.19, 0.701, 24.036], [3.878, 10.363, 17.268], [8.44, 9.793, 23.557], [1.809, 3.346, 21.634], [6.688, 7.388, 25.57], [1.588, 10.194, 21.239], [1.805, 0.472, 14.638], [6.395, 8.35, 20.926], [10.459, 8.71, 18.906], [10.189, 5.949, 24.047], [3.186, 4.575, 25.521], [8.443, 3.284, 25.143], [6.614, 3.53, 21.294], [4.941, 8.536, 25.141], [1.134, 6.914, 19.092], [1.441, 7.065, 23.755], [4.938, 1.82, 23.75], [4.94, 7.067, 23.752], [3.187, 9.825, 25.504], [3.014, 7.82, 17.586], [6.068, 1.896, 20.396], [5.358, 8.395, 18.578], [10.078, 2.716, 18.646], [3.084, 5.854, 21.878], [4.347, 2.407, 16.372], [10.188, 7.387, 25.57], [3.19, 5.948, 24.047], [6.395, 0.614, 21.859], [1.175, 3.808, 18.159], [0.214, 5.289, 17.154], [3.295, 0.339, 21.988], [6.689, 5.951, 24.044], [6.847, 7.0, 19.494], [10.193, 2.134, 25.564], [10.236, 0.366, 21.946], [8.44, 8.539, 25.142], [6.697, 5.899, 21.937], [8.445, 4.543, 23.564], [1.444, 1.819, 23.745], [1.435, 9.79, 23.557], [3.525, 8.571, 20.525], [6.692, 9.831, 25.513], [1.426, 4.515, 20.093], [4.945, 9.792, 23.558], [10.194, 4.577, 25.521], [1.315, 6.569, 21.005], [3.19, 2.131, 25.57], [4.724, 0.362, 19.587], [10.17, 5.906, 21.895], [4.935, 4.541, 23.565], [4.939, 3.284, 25.145], [8.608, 7.941, 18.728], [6.69, 4.578, 25.515], [5.072, 9.605, 21.502], [9.713, 1.612, 20.528], [8.425, 4.753, 21.432], [2.448, 2.168, 18.335], [8.438, 7.068, 23.753], [10.192, 0.7, 24.037], [6.69, 2.137, 25.566], [1.44, 8.534, 25.142], [6.69, 0.702, 24.038], [3.192, 7.385, 25.573], [10.189, 9.829, 25.512], [8.441, 1.819, 23.75], [8.243, 5.518, 19.677], [0.537, 8.449, 20.957], [1.442, 3.283, 25.143], [1.44, 4.539, 23.562], [3.75, 3.204, 21.329], [4.04, 1.616, 17.869], [7.581, 3.596, 15.429], [7.937, 8.01, 15.288], [9.319, 10.323, 14.461], [9.856, 3.288, 21.538], [0.227, 7.915, 16.976], [5.145, 4.771, 17.504], [7.836, 9.763, 15.156], [5.122, 2.844, 18.8], [8.64, 4.985, 15.35], [1.293, 2.833, 16.142], [1.888, 9.804, 19.153], [1.329, 1.702, 20.635], [5.989, 4.351, 15.365], [6.704, 6.236, 17.514], [9.225, 2.306, 15.845], [3.722, 9.06, 18.683], [0.413, 1.527, 15.37], [10.49, 2.101, 13.571], [5.188, 5.648, 19.605], [0.027, 0.437, 16.748], [7.661, 10.426, 16.805], [8.744, 6.598, 16.919], [2.785, 5.099, 17.558], [1.861, 1.035, 12.082], [1.634, 6.592, 16.993], [7.326, 2.967, 17.141], [9.695, 0.074, 19.121]]}, "structure_after_r2SCAN": {"cell_angstrom": [10.5, 10.5, 31.0], "elements": "O O Si O O O O O O Si Si O Si Si Si O O O Si O O O Si O O O Si Si O O Si O O O Si O Si O O Si O O O O O Si O Si O Si Si O O Si Si Si O O O O O Si O O O O Si Si O O O O Hf Hf O Hf O O Hf O Hf O O Hf Hf O Hf O Hf O O O O O O Hf O O O O O Hf O Hf O O Hf Hf O O Hf O O O O O O O O O Hf O O O O Hf O O Hf Hf Hf O O Hf O Hf Hf O O O O O Hf O O W W O O O O Y W O O O O O O O O W W O O O O Y O O W O O", "tags": "10000100011111010100010000011110100100011101110110011100100100010010101011121212111122212122221111112211112121212221212212112212111122222222112211111111111111111111111111111", "positions_angstrom": [[5.232, 4.437, 10.361], [2.27, 1.735, 8.617], [4.449, 5.534, 6.42], [8.019, 7.15, 5.427], [8.524, 3.012, 6.651], [10.18, 5.272, 10.648], [5.318, 6.712, 5.679], [0.569, 9.319, 8.867], [6.514, 10.289, 7.917], [3.335, 0.875, 9.501], [2.292, 7.875, 11.98], [5.718, 8.518, 9.807], [1.148, 2.538, 12.477], [2.713, 0.19, 13.222], [6.81, 8.898, 8.735], [8.052, 2.745, 13.999], [5.598, 1.404, 6.054], [8.323, 9.052, 9.36], [6.651, 0.181, 6.319], [6.735, 7.722, 7.625], [9.37, 0.597, 8.071], [6.66, 10.301, 14.419], [8.494, 4.187, 7.764], [1.124, 5.967, 8.542], [9.398, 8.479, 7.118], [2.342, 7.92, 7.396], [1.857, 1.486, 7.029], [9.747, 3.695, 10.434], [4.388, 1.261, 10.512], [2.099, 6.588, 12.949], [7.428, 2.823, 12.497], [7.057, 4.287, 8.464], [4.184, 5.069, 12.674], [2.818, 5.676, 6.325], [5.484, 4.293, 8.809], [1.884, 3.883, 12.996], [4.62, 2.615, 6.552], [8.17, 0.663, 5.882], [8.886, 5.684, 7.348], [5.413, 8.069, 11.315], [2.546, 6.557, 15.648], [6.068, 6.621, 11.646], [1.88, 10.378, 6.797], [3.819, 7.933, 11.442], [0.437, 2.78, 11.039], [1.067, 6.007, 10.158], [4.791, 5.529, 8.015], [2.618, 5.158, 12.382], [6.092, 9.225, 12.206], [1.972, 9.331, 8.031], [1.638, 6.504, 7.076], [8.445, 3.148, 11.255], [4.32, 0.258, 13.316], [5.522, 5.099, 11.803], [9.27, 1.555, 6.747], [6.573, 7.714, 6.005], [1.262, 7.528, 10.743], [0.367, 1.914, 6.47], [4.869, 4.063, 5.82], [6.625, 1.411, 12.327], [4.868, 2.918, 8.153], [9.285, 6.987, 6.466], [3.149, 9.836, 9.023], [6.545, 4.159, 12.577], [9.59, 3.572, 8.792], [6.321, 9.27, 5.532], [5.889, 0.119, 12.99], [9.541, 9.507, 8.374], [2.07, 9.28, 12.728], [3.066, 2.214, 6.232], [2.32, 5.166, 10.767], [0.346, 6.641, 6.074], [5.508, 4.738, 21.795], [9.3, 1.434, 17.951], [8.357, 1.588, 19.833], [3.785, 0.569, 24.409], [4.452, 10.281, 17.615], [9.035, 9.661, 23.93], [2.347, 3.193, 21.986], [7.284, 7.256, 25.943], [2.186, 10.056, 21.634], [2.132, 0.543, 14.696], [6.955, 8.23, 21.306], [10.99, 8.592, 19.299], [10.784, 5.816, 24.42], [3.781, 4.442, 25.894], [9.038, 3.152, 25.516], [7.172, 3.381, 21.647], [5.536, 8.404, 25.514], [1.703, 6.805, 19.448], [2.036, 6.933, 24.128], [5.533, 1.687, 24.123], [5.535, 6.935, 24.125], [3.783, 9.693, 25.877], [3.518, 7.818, 17.877], [6.638, 1.765, 20.73], [5.809, 8.196, 19.012], [10.628, 2.634, 18.9], [3.684, 5.762, 22.239], [4.941, 2.332, 16.671], [10.783, 7.255, 25.943], [3.785, 5.816, 24.42], [6.971, 0.494, 22.197], [1.703, 3.792, 18.488], [0.745, 5.268, 17.5], [3.88, 0.244, 22.368], [7.284, 5.819, 24.417], [7.415, 6.849, 19.901], [10.789, 2.002, 25.937], [10.815, 0.248, 22.275], [9.035, 8.406, 25.515], [7.276, 5.76, 22.301], [9.04, 4.411, 23.937], [2.039, 1.686, 24.118], [2.03, 9.658, 23.93], [4.023, 8.51, 20.933], [7.287, 9.698, 25.886], [1.991, 4.383, 20.435], [5.54, 9.659, 23.931], [10.79, 4.445, 25.894], [1.905, 6.441, 21.356], [3.785, 1.999, 25.943], [5.256, 0.217, 19.94], [10.771, 5.745, 22.26], [5.53, 4.409, 23.938], [5.534, 3.152, 25.518], [9.158, 7.813, 19.124], [7.285, 4.445, 25.888], [5.645, 9.484, 21.885], [10.312, 1.437, 20.796], [9.008, 4.599, 21.807], [2.962, 2.125, 18.548], [9.033, 6.935, 24.126], [10.787, 0.567, 24.41], [7.285, 2.005, 25.939], [2.035, 8.402, 25.515], [7.285, 0.57, 24.412], [3.787, 7.253, 25.946], [10.784, 9.696, 25.885], [9.036, 1.686, 24.124], [8.812, 5.377, 20.067], [1.109, 8.322, 21.338], [2.038, 3.151, 25.516], [2.035, 4.407, 23.935], [4.282, 3.092, 21.713], [4.574, 1.546, 18.156], [8.025, 3.647, 15.658], [8.332, 8.032, 15.686], [9.571, 10.303, 14.644], [10.396, 3.108, 21.826], [0.77, 7.876, 17.357], [5.768, 4.672, 17.863], [8.13, 9.758, 15.409], [5.636, 2.709, 19.156], [9.11, 5.017, 15.605], [1.703, 2.857, 16.316], [2.426, 9.698, 19.502], [1.914, 1.553, 20.95], [6.453, 4.444, 15.643], [7.284, 6.172, 17.899], [9.576, 2.306, 16.032], [4.248, 9.01, 19.077], [0.791, 1.586, 15.535], [10.74, 2.123, 13.738], [5.778, 5.476, 19.973], [0.436, 0.475, 16.892], [8.019, 10.545, 17.012], [9.289, 6.592, 17.227], [3.322, 5.056, 17.864], [2.175, 1.316, 12.182], [2.203, 6.563, 17.311], [7.782, 3.058, 17.411], [10.236, -0.019, 19.311]]}, "run_times": ["melt and quench of 2 cells with the learned potential PET-MAD, 64 runs (173 atoms): 2,105 to 6,368 s each on 4 vCPUs (AMD EPYC, Intel Xeon).", "r²SCAN relaxation, 128 runs (173 atoms): 142 to 796 s each on 16 vCPUs (AMD EPYC, Intel Xeon).", "HSE06 single point, 4 runs (173 atoms): 520 to 941 s each on 16 vCPUs (AMD EPYC, Intel Xeon)."]}